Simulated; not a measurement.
{"formula": "Cu2(SeO3)2·H2O", "space_group": "P2_1/c", "property": "electric field gradients and quadrupole couplings", "method": {"name": "r²SCAN+U (U = 3 eV on Cu)", "program": "dft", "known_error": "In our tests on 74 crystals, none a known magnet or with a U, 83 quadrupole couplings lay typically 10% from the measured ones, but small ones can be far off, and in four salts with nearly degenerate d orbitals Fe's Mössbauer splittings were mostly 1.6 to 3 times too large."}, "notes": ["The gradients are for atoms at rest. Vzz is the tensor's principal value of largest size. A coupling is the size of eQVzz/h, for the isotope's tabulated quadrupole moment Q (Stone, IAEA, INDC(NDS)-0833, 2021). A site's number counts its element's sites in the structure's order.", "The gradients are those of the magnetic state, whose order, uneven filling of the orbitals or slight distortion can give a site a gradient or an asymmetry that the structure's symmetry forbids. Where it makes a site's atoms differ, the largest is given. An NQR line leaves out the hyperfine field of that order, which would split it.", "Our tests had no ²H. Where water or a CH₃, NH₃ or NH₄ group turns, a measured coupling is an average, and can be far smaller.", "The remaining notes are on the crystal's structure and ground state.", "In our tests on ten oxides and oxychlorides of divalent Cu, the gap in r²SCAN with a U missed measured ones by 0.4 eV on average, and was from 1.0 too narrow to 0.4 too wide.", "r²SCAN+U can choose the wrong magnetic order, or give one to a crystal that really has none."], "caution": "Some of these results are doubtful; see the notes after them.", "values": {"sites": {"Cu1": {"Vzz_1e21_V_per_m2": -18.2, "asymmetry": 1.0, "isotope": "63Cu", "quadrupole_coupling_size_MHz": 96.9, "highest_NQR_line_MHz": 55.9}, "Cu2": {"Vzz_1e21_V_per_m2": -13.3, "asymmetry": 0.26, "Vzz_axis": "at 83° to its shortest bond (to O)", "isotope": "63Cu", "quadrupole_coupling_size_MHz": 70.8, "highest_NQR_line_MHz": 35.8}, "H1": {"Vzz_1e21_V_per_m2": 3.34, "asymmetry": 0.14, "isotope": "2H", "quadrupole_coupling_size_MHz": 0.231, "highest_NQR_line_MHz": 0.181}, "H2": {"Vzz_1e21_V_per_m2": 3.15, "asymmetry": 0.15, "isotope": "2H", "quadrupole_coupling_size_MHz": 0.218, "highest_NQR_line_MHz": 0.171}, "Se1": {"Vzz_1e21_V_per_m2": -35.3, "asymmetry": 0.03}, "Se2": {"Vzz_1e21_V_per_m2": -35.4, "asymmetry": 0.13}, "O1": {"Vzz_1e21_V_per_m2": 13.4, "asymmetry": 0.5, "isotope": "17O", "quadrupole_coupling_size_MHz": 8.3, "highest_NQR_line_MHz": 2.38}, "O2": {"Vzz_1e21_V_per_m2": 13.4, "asymmetry": 0.49, "isotope": "17O", "quadrupole_coupling_size_MHz": 8.3, "highest_NQR_line_MHz": 2.39}, "O3": {"Vzz_1e21_V_per_m2": 14.2, "asymmetry": 0.52, "isotope": "17O", "quadrupole_coupling_size_MHz": 8.78, "highest_NQR_line_MHz": 2.51}, "O4": {"Vzz_1e21_V_per_m2": -14.6, "asymmetry": 0.59, "isotope": "17O", "quadrupole_coupling_size_MHz": 9.05, "highest_NQR_line_MHz": 2.56}, "O5": {"Vzz_1e21_V_per_m2": 13.6, "asymmetry": 0.61, "isotope": "17O", "quadrupole_coupling_size_MHz": 8.42, "highest_NQR_line_MHz": 2.38}, "O6": {"Vzz_1e21_V_per_m2": 14.1, "asymmetry": 0.4, "isotope": "17O", "quadrupole_coupling_size_MHz": 8.73, "highest_NQR_line_MHz": 2.54}, "O7": {"Vzz_1e21_V_per_m2": 13.4, "asymmetry": 0.44, "isotope": "17O", "quadrupole_coupling_size_MHz": 8.28, "highest_NQR_line_MHz": 2.4}}}, "structure": {"cell": {"a": 8.455, "b": 7.471, "c": 10.498, "beta": 111.23}, "sites": [["Cu", "4e", 0.0746, 0.1986, 0.0248], ["Cu", "4e", 0.3415, 0.2085, 0.3896], ["H", "4e", 0.1688, 0.5816, 0.1051], ["H", "4e", 0.2743, 0.7538, 0.0791], ["Se", "4e", 0.0588, 0.5975, 0.7854], ["Se", "4e", 0.4857, 0.0614, 0.1701], ["O", "4e", 0.0298, 0.0187, 0.8792], ["O", "4e", 0.1221, 0.1253, 0.6746], ["O", "4e", 0.1262, 0.1011, 0.3689], ["O", "4e", 0.1627, 0.6967, 0.0585], ["O", "4e", 0.3228, 0.1801, 0.0528], ["O", "4e", 0.3954, 0.0191, 0.2865], ["O", "4e", 0.4606, 0.6473, 0.5969]], "relaxed_in": "r²SCAN+U (U = 3 eV on Cu)", "starting_structure": "a measured one from the Crystallography Open Database"}, "ground_state": {"method": "r²SCAN+U", "program": "dft", "energy_above_hull_meV_per_atom": 0, "magnetic_order": "antiferromagnetic", "kind_of_order_is_decided_in_this_method": false}, "notes_on_the_results": {"notes": ["By Löwdin's projections, Cu1's d orbitals hold 9.23 electrons, and dxy + dx²−y² − (dxz + dyz)/2 − dz² is −0.63, with z along the axis of Vzz; Cu2's d orbitals hold 9.26 electrons, and dxy + dx²−y² − (dxz + dyz)/2 − dz² is −0.66, with z along the axis of Vzz. These counts move charge from anions to cations, so they compare only between sites with like neighbours, and to about 0.03 electron. A positive imbalance makes Vzz more positive, but uneven p orbitals, which aren't counted, often outweigh it.", "Where the asymmetry is near 1, Vzz's sign and axis say little.", "The remaining notes are on the crystal's structure and ground state.", "The magnetic order is undecided, since the lowest states are too close to rank with confidence.", "The gap depends on the order: in r²SCAN+U and on the same k-points, another state, with a net moment of 0.5 μB per formula unit, has a gap that is 0.07 eV narrower.", "The electrons with a U may settle in several states, and this is the lowest that a search found in this cell."]}, "run_times": {"this_property": ["r²SCAN+U single point with electric field gradients (52 atoms, 72 k-points, spin-polarised): 4.8 min on 16 vCPUs (AMD EPYC).", "r²SCAN+U single point (52 atoms, 72 k-points, spin-polarised): 4.9 min on 16 vCPUs (AMD EPYC).", "Together these used 2.6 vCPU-hours."]}}